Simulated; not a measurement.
{"formula": "Li2PbSiSe4", "space_group": "Cm", "property": "refractive index and optical absorption", "method": {"name": "r²SCAN with spin–orbit coupling, by independent particles, with the shift that would give HSE06's gap without the coupling, and without excitons, local fields or phonons", "program": "dft", "known_error": "In our tests it missed 15 measured gaps of compounds of Tl, Pb or Bi by 0.4 eV on average, mostly too low, and eight refractive indices were 4% too high."}, "notes": ["Each transition is smeared by 0.1 eV, which limits how well an onset is placed.", "The remaining notes are on the crystal's structure and ground state.", "The gap in r²SCAN is typically 20 to 30% too narrow, by our tests.", "With spin–orbit coupling a gap in r²SCAN is usually too narrow, so it needn't be nearer the real one than the gap without."], "caution": "Some of these results are doubtful; see the notes after them.", "structure": {"cell": {"a": 8.153, "b": 9.628, "c": 6.296, "beta": 129.84}, "sites": [["Li", "4b", 0, 0.2497, 0], ["Pb", "2a", 0.0249, 0, 0.5332], ["Si", "2a", 0.4956, 0, 0.4906], ["Se", "2a", 0.1455, 0, 0.098], ["Se", "2a", 0.5162, 0, 0.8688], ["Se", "4b", 0.1593, 0.3061, 0.4999]], "relaxed_in": "r²SCAN", "starting_structure": "a calculated one from the Open Quantum Materials Database"}, "values": {"refractive_index_at_long_wavelengths": 2.79, "electronic_permittivity": 7.78, "refractive_index_at_589_nm": 3.33, "refractive_index_at_589_nm_by_polarisation": {"at 52° from c": 3.24, "along b": 3.35, "at 12° from a": 3.4}, "birefringence_at_long_wavelengths": 0.095, "birefringence_at_589_nm": 0.157, "abbe_number": null, "onset_of_direct_absorption_at_1_per_μm_eV": 1.77, "onset_above_band_gap_eV": 0.06, "onset_of_direct_absorption_at_10_per_μm_eV": 2.31, "direct_absorption_at_589_nm_per_μm": 6.1, "efficiency_of_an_ideal_solar_cell_0.5_μm_thick_by_direct_absorption_percent": 26.0}, "ground_state": {"method": "r²SCAN", "program": "dft", "energy_above_hull_meV_per_atom": 6, "magnetic_order": "none"}, "notes_on_the_results": {"notes": ["Every transition is moved up by 0.33 eV, which without the coupling would make the least direct gap 2.54 eV, as in HSE06. The coupling narrows r²SCAN's least direct gap by 0.77 eV, to 1.44 eV, which the shift makes 1.77 eV. It narrows r²SCAN's band gap by 0.73 eV, and the same change turns the 2.44 eV in HSE06 into 1.71 eV.", "Some polarisation reaches 1 per μm at 1.77 eV, and at 1.91 eV all of them do, a spread of 0.14 eV. The first polarisation lies along b and the last at 10° from a, 90° apart.", "Up to 9 eV, the mean ε₂, smoothed by 0.1 eV, has peaks of 8.4 at 3.1 eV, 7.1 at 5.3 eV and 8.3 at 6.9 eV.", "Light of 589 nm lies above the direct gap, so the index there is the real part of a complex one, which we haven't tested and which can change fast with the wavelength. The mean index rises by 0.2134 from 656 to 486 nm, for an Abbe number of 10.9, which doesn't count, since the crystal absorbs at or near those wavelengths.", "Sunlight (AM1.5G) offers 22.2 mA/cm² above the band gap of 1.71 eV, of which a film 500 nm thick on a mirror, with no reflection at its front, absorbs 20.0 by direct transitions. With only the radiative loss of a perfect absorber with that gap, a film's efficiency would be 26.0%.", "Without the coupling, by the same functional and shift, absorption would reach 1 per μm at 2.54 eV, which is 0.10 eV above its band gap of 2.44 eV; the index at 589 nm would be 3.04; a film's efficiency would be 11.0%."]}, "run_times": {"this_property": ["r²SCAN single point (8 atoms, 60 k-points): 5 s on 4 vCPUs (AMD EPYC).", "HSE06 single point with band energies (8 atoms, 60 k-points, bands at 8 k-points): 15 s on 16 vCPUs (AMD EPYC).", "r²SCAN+SOC single point with band energies (8 atoms, 60 k-points, with a search for the band edges over many further k-points): 10 s on 16 vCPUs (AMD EPYC).", "r²SCAN+SOC single point with independent-particle optics (8 atoms, 90 k-points, 2,430-point k-mesh for the optics, 160 bands): 14 min on 16 vCPUs (Intel Xeon).", "r²SCAN single point with independent-particle optics (8 atoms, 90 k-points, 2,430-point k-mesh for the optics, 80 bands): 1.7 min on 16 vCPUs (Intel Xeon).", "r²SCAN single point with independent-particle optics (8 atoms, 90 k-points, 80 bands, k·p interpolation between the k-points): 26 s on 4 vCPUs (AMD EPYC).", "Together these used 4.2 vCPU-hours."]}}